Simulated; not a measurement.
{"formula": "BaVN2", "space_group": "Cmce", "property": "Seebeck coefficient against doping and temperature", "of": {"carriers": "electrons"}, "method": {"name": "Boltzmann equation at a constant relaxation time, on r²SCAN's bands with spin–orbit coupling", "program": "The DFT code and BoltzTraP2 26.3.1", "known_error": "In our tests on 18 doped crystals with gaps under 1 eV in r²SCAN, it missed 76 measured coefficients by 24 μV/K in the median, and nine in ten by under 100."}, "notes": ["BoltzTraP2 interpolated the bands from 194 k-points that symmetry leaves distinct, and misses further points near the edges by about 2 meV.", "Each mass is that of one parabolic band with as many electrons and the same conductivity or Seebeck coefficient. Those are of the electrons alone, and count the undoped crystal's own among them.", "The values without an axis are for grains of all orientations side by side.", "While one sign of carrier conducts, the coefficient depends on how the relaxation time changes with energy, and not on its length. The second set of values has scattering in proportion to the density of states, which in doped crystals missed measurements by more, nearly always falling short, and sometimes had the wrong sign.", "Doping only moves the Fermi level in the static crystal's bands, which is crude at 10²¹ per cm³. Phonon drag and polarons are left out, and whether the crystal can be so doped or so heated isn't calculated."], "caution": "Some of these results are doubtful; see the notes after them.", "values": {"net_doping_per_cm3": [1e+18, 1e+19, 1e+20, 1e+21], "seebeck_coefficient_microvolt_per_K": {"300 K": [-582, -538, -343, -158], "600 K": [-67, -133, -351, -208], "900 K": [-114, -121, -181, -217]}, "seebeck_coefficient_with_scattering_by_density_of_states_microvolt_per_K": {"300 K": [22, -477, -300, -140], "600 K": [205, 179, -171, -210], "900 K": [67, 62, 8, -198]}, "seebeck_coefficient_by_axis_microvolt_per_K": {"a": {"300 K": [-652, -547, -351, -170], "600 K": [-257, -304, -388, -218], "900 K": [-264, -268, -291, -229]}, "b": {"300 K": [-325, -518, -326, -135], "600 K": [224, 180, -216, -198], "900 K": [128, 122, 57, -192]}, "c": {"300 K": [-564, -525, -330, -138], "600 K": [12, -53, -309, -175], "900 K": [2, -6, -77, -182]}}, "conductivity_over_relaxation_time_1e18_per_ohm_m_s": {"300 K": [0.013, 0.1, 1.0, 9.3], "600 K": [0.43, 0.44, 0.95, 8.1], "900 K": [1.9, 1.9, 2.1, 7.5]}, "conductivity_over_relaxation_time_by_axis_1e18_per_ohm_m_s": {"a": {"300 K": [0.023, 0.2, 2.0, 18], "600 K": [0.65, 0.71, 1.9, 17], "900 K": [3.1, 3.2, 3.9, 16]}, "b": {"300 K": [0.0056, 0.039, 0.38, 3.2], "600 K": [0.34, 0.31, 0.36, 2.5], "900 K": [1.3, 1.3, 1.2, 2.4]}, "c": {"300 K": [0.0091, 0.075, 0.74, 6.4], "600 K": [0.29, 0.29, 0.58, 4.6], "900 K": [1.2, 1.2, 1.3, 3.8]}}, "undoped_seebeck_coefficient_microvolt_per_K": {"300 K": 55, "600 K": -60, "900 K": -114}, "undoped_seebeck_coefficient_with_scattering_by_density_of_states_microvolt_per_K": {"300 K": 497, "600 K": 207, "900 K": 67}, "undoped_seebeck_coefficient_by_axis_microvolt_per_K": {"a": {"300 K": -170, "600 K": -251, "900 K": -264}, "b": {"300 K": 410, "600 K": 228, "900 K": 128}, "c": {"300 K": 76, "600 K": 19, "900 K": 3}}, "undoped_conductivity_over_relaxation_time_1e18_per_ohm_m_s": {"300 K": 0.0076, "600 K": 0.43, "900 K": 1.9}, "undoped_conductivity_over_relaxation_time_by_axis_1e18_per_ohm_m_s": {"a": {"300 K": 0.011, "600 K": 0.64, "900 K": 3.1}, "b": {"300 K": 0.0065, "600 K": 0.35, "900 K": 1.3}, "c": {"300 K": 0.0057, "600 K": 0.29, "900 K": 1.2}}, "undoped_carriers_of_each_sign_per_cm3": {"300 K": 2.9e+17, "600 K": 2.5e+19, "900 K": 1.6e+20}, "fermi_level_above_the_conduction_band_bottom_eV": {"300 K": [-0.16, -0.1, -0.04, 0.03], "600 K": [-0.21, -0.2, -0.13, -0.01], "900 K": [-0.21, -0.21, -0.19, -0.05]}, "conductivity_mass_in_electron_masses": {"300 K": [2.7, 2.7, 2.7, 3.0], "600 K": [3.3, 3.3, 3.3, 3.5], "900 K": [3.8, 3.8, 3.8, 3.9]}, "seebeck_mass_in_electron_masses": {"300 K": [6.7, 6.7, 6.7, 6.6], "600 K": [5.5, 5.5, 5.5, 5.2], "900 K": [4.3, 4.3, 4.3, 4.1]}, "highest_power_factor_over_relaxation_time_1e10_W_per_m_K2_s": {"300 K": 23, "600 K": 35, "900 K": 35}, "doping_at_that_power_factor_per_cm3": {"300 K": 9e+20, "600 K": 1e+21, "900 K": 1e+21}, "seebeck_coefficient_at_that_power_factor_microvolt_per_K": {"300 K": -164, "600 K": -208, "900 K": -217}, "gap_of_these_bands_eV": 0.33}, "structure": {"cell": {"a": 5.785, "b": 11.855, "c": 7.709}, "sites": [["Ba", "8f", 0, 0.1692, 0.0701], ["V", "8f", 0, 0.0549, 0.642], ["N", "8e", 0.25, 0.3838, 0.25], ["N", "8f", 0, 0.1032, 0.412]], "relaxed_in": "r²SCAN", "starting_structure": "a calculated one from the Materials Project"}, "ground_state": {"method": "r²SCAN", "program": "dft", "energy_above_hull_meV_per_atom": 25, "magnetic_order": "none"}, "notes_on_the_results": {"notes": ["The undoped crystal's own electrons and holes change the coefficient by 10 μV/K or more up to 10¹⁸ per cm³ at 300 K, up to 10²⁰ at 600 K and up to 10²¹ at 900 K, and the second set's often at heavier doping and lower temperature too. Those values hang on the gap, and on giving electrons and holes the same relaxation time. r²SCAN usually makes a gap too narrow.", "The bands have a gap of 0.33 eV, against a gap of 0.33 eV without spin–orbit coupling.", "Within 0.3 eV of their bottom, the conduction bands have minima at a point near k = (0.4, 0.01, 0.21) (2 valleys) and at a point near k = (0.4, 0.01, 0) (2 valleys, 0.02 eV higher). Here k is in the reciprocal axes of the conventional cell. Valleys with a barrier of under 15 meV between them count as one.", "The undoped values hang on the gap, and the coefficient above all on the assumption that electrons and holes have the same relaxation time. At 600 and 900 K the two sets disagree even in its sign, so the bands alone don't settle it.", "The highest power factor is sought among the dopings of 10¹⁷ to 10²¹ per cm³ that give the coefficient the carriers' own sign, and leave the Fermi level within 0.5 eV of the gap. At 600 and 900 K it is still rising at one of those limits.", "The remaining notes are on the crystal's structure and ground state.", "In r²SCAN, a gap as narrow as this crystal's is often half the real one, or less."]}, "run_times": {"this_property": ["r²SCAN+SOC single point with band energies, 3 runs (16 atoms, 72 k-points): from 21 s (bands at 31 k-points) to 56 s (bands at 166 k-points) on 16 vCPUs (Intel Xeon), summing to 1.9 min.", "BoltzTraP2, band interpolation and Boltzmann transport (16 atoms, 10 bands, 194 irreducible k-points): 5 s on 4 vCPUs (AMD EPYC).", "BoltzTraP2, band interpolation and search for valleys (16 atoms, 10 bands, 194 irreducible k-points): 3 s on 4 vCPUs (AMD EPYC).", "Together these used 31 vCPU-minutes."]}}